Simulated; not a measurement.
{"formula": "Ca4Al6WO16", "space_group": "I-43m", "property": "the elastic constants, and the bulk, shear and Young's moduli", "method": {"name": "small strains, starting from the crystal as relaxed in BEEF-vdW", "program": "VASP 6.6.1", "run_in": "BEEF-vdW", "as_run": ["VASP strained the relaxed crystal, in BEEF-vdW."], "in_general": "The cell is strained slightly along each independent direction, its atoms are relaxed, and the elastic constants are read from the stresses, in the ground state's own method and magnetic order. The moduli are Hill's means for a dense polycrystal at 0 K. They say how a perfect crystal gives at first, and nothing of when it yields or breaks. Our DFT code, VASP or ABINIT gives the forces and stresses, and our own scripts fit the constants to them. Outside our DFT code they also relax the atoms, and they correct VASP's stress for its cutoff."}, "notes": ["VASP strained the relaxed crystal, in BEEF-vdW."], "structure": {"cell": {"a": 9.47}, "sites": [["Ca", "8c", 0.2489, 0.2489, 0.2489], ["Al", "12d", 0.25, 0.5, 0], ["W", "2a", 0, 0, 0], ["O", "8c", 0.109, 0.109, 0.109], ["O", "24g", 0.1527, 0.1527, 0.5449]], "relaxed_in": "BEEF-vdW", "starting_structure": "a calculated one from the Materials Project"}, "values": {"bulk_modulus_in_GPa": 80, "shear_modulus_in_GPa": 36, "Young's_modulus_in_GPa": 93}, "notes_on_the_results": {"notes": ["Elastic constants in GPa (atoms relaxed under strains of about 1%): C₁₁ = 107, C₁₂ = 67.2, C₄₄ = 52.6.", "A polycrystal, by Hill's mean: bulk modulus 80.4 GPa, shear modulus 35.6 GPa, Young's modulus 93.0 GPa, Poisson's ratio 0.31."]}, "run_times": {"this_calculation": ["The learned potential PET-OMat, finite-difference Hessian to precondition DFT's relaxation, 3 runs (27 atoms): 9 to 14 s each on 4 vCPUs (AMD EPYC), summing to 37 s.", "VASP, BEEF-vdW relaxation in a fixed cell for the elastic constants, 3 runs (27 atoms, 4×4×4 k-mesh): from 3.4 min (2 steps) to 7.8 min (4 steps) on 32 vCPUs (AMD EPYC), summing to 19 min.", "Together these used 10 vCPU-hours."]}}